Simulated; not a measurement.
{"formula": "Ca2Ge7O16", "space_group": "P-4b2", "property": "self-trapping of a carrier as a small polaron", "of": {"carrier": "electron"}, "method": {"name": "r²SCAN supercell at one k-point, searched from several distortions in PBEsol, with the carrier's self-interaction avoided by taking its energy from an orbital of the distorted, neutral cell and its forces from a run with a twentieth of it, and corrected for the cell's size", "program": "VASP 6.6.1, with our DFT code for the permittivities, and pydefect 0.10.1 for the correction", "known_error": "In 34 cases in oxides and halides, of which only three were free holes, it agreed with measurement on whether a carrier traps itself."}, "notes": ["A starting distortion around a single atom was calculated for Ge, and for no other element.", "The remaining notes are on the crystal's structure and ground state.", "The gap in r²SCAN is typically 20 to 30% too narrow, by our tests."], "structure": {"cell": {"a": 11.372, "c": 4.651}, "sites": [["Ca", "4g", 0.1648, 0.6648, 0], ["Ge", "2d", 0, 0.5, 0.5], ["Ge", "4g", 0.3664, 0.8664, 0], ["Ge", "8i", 0.0666, 0.1875, 0.4904], ["O", "8i", 0.001, 0.3833, 0.2519], ["O", "8i", 0.0279, 0.2806, 0.7759], ["O", "8i", 0.0678, 0.8598, 0.3387], ["O", "8i", 0.1698, 0.2343, 0.2311]], "relaxed_in": "r²SCAN", "starting_structure": "a measured one from the Crystallography Open Database"}, "values": {"trapping_energy_eV": 0.0}, "ground_state": {"method": "r²SCAN", "program": "our DFT code", "energy_above_hull_meV_per_atom": 2, "magnetic_order": "none"}, "notes_on_the_results": {"notes": ["The supercell has 100 atoms, and its images lie 9.3 Å apart. In that cell, at one mean-value k-point, away from Γ, VASP relaxed four starting distortions with PBEsol, and then with r²SCAN the lowest that stayed localised and the likeliest that didn't. In r²SCAN, at that k-point, the undistorted cell's lowest empty orbital is 56% on O and 42% on Ge, counting only what lies within spheres about the atoms, which would miss much of it if it is s-like. The electron's level is the energy of the lowest empty orbital of the distorted, neutral cell.", "A localised electron is only metastable, and costs 0.19 eV more than a free one at the conduction-band bottom. So the trapping energy is given as 0. Its level lies 1.84 eV below that edge, and the distortion costs 2.03 eV.", "34% of its orbital is on one Ge, with 47% in all on three O nearby. The Ge's 4 bonds to O, of 1.77 to 1.80 Å, lengthen by between 0.08 and 0.18 Å. The Ge moves 0.25 Å relative to those neighbours.", "These energies already include pydefect's correction for the cell's small size, mostly for the ions' polarisation beyond it. It lowers the electron's energy by 0.36 eV and deepens its level by 0.72 eV, but those parts depend on the supercell, and only the totals belong to the crystal. The correction uses a high-frequency permittivity of 3.3, and a static permittivity of 9.4 to 9.6 by axis."]}, "run_times": {"this_property": ["Our DFT code, r²SCAN single point (50 atoms, 16 k-points): 20 s on 4 vCPUs (AMD EPYC).", "Our DFT code, r²SCAN DFPT Γ-point phonons, permittivity and Born charges with their ground state (50 atoms, 16 k-points, further k-points of its own for the field's response): 3.5 min on 16 vCPUs (AMD EPYC).", "pydefect, finite-size charge corrections, 4 runs: 3 to 7 s each on 4 vCPUs, summing to 18 s."]}}